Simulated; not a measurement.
{"formula": "LaAg12", "space_group": "I4/mmm", "property": "electric field gradients and quadrupole couplings", "method": {"name": "r²SCAN", "program": "dft", "known_error": "In our tests on 74 crystals, 83 quadrupole couplings of various elements lay typically 10% from the measured ones, and within 25% four times in five, though small ones can be far off."}, "notes": ["The gradients are for atoms at rest. Vzz is the tensor's principal value of largest size. A coupling is the size of eQVzz/h, for the isotope's tabulated quadrupole moment Q (Stone, IAEA, INDC(NDS)-0833, 2021). A site's number counts its element's sites in the structure's order."], "caution": "Some of these results are doubtful; see the notes after them.", "values": {"sites": {"La": {"Vzz_1e21_V_per_m2": -0.65, "asymmetry": 0.0, "Vzz_axis": "along c", "isotope": "139La", "quadrupole_coupling_size_MHz": 3.24, "highest_NQR_line_MHz": 0.695}, "Ag1": {"Vzz_1e21_V_per_m2": -5.48, "asymmetry": 0.9}, "Ag2": {"Vzz_1e21_V_per_m2": 5.0, "asymmetry": 0.41}, "Ag3": {"Vzz_1e21_V_per_m2": -6.94, "asymmetry": 0.02}}}, "structure": {"cell": {"a": 9.541, "c": 5.489}, "sites": [["La", "2a", 0, 0, 0], ["Ag", "8f", 0.25, 0.25, 0.25], ["Ag", "8i", 0.353, 0, 0], ["Ag", "8j", 0.2817, 0.5, 0]], "relaxed_in": "r²SCAN", "starting_structure": "a calculated one from the Alexandria database"}, "ground_state": {"method": "r²SCAN", "program": "dft", "energy_above_hull_meV_per_atom": 24, "magnetic_order": "none"}, "notes_on_the_results": {"notes": ["At La, a coarser mesh of k-points changes the gradient by 8%.", "At Ag1, Ag2 and Ag3, a coarser mesh of k-points may change the gradient by up to a quarter, or by 0.04 × 10²¹ V/m² where it is small.", "Where the asymmetry is near 1, Vzz's sign and axis say little."]}, "run_times": {"this_property": ["r²SCAN single point with electric field gradients (13 atoms, 768 k-points): 17 s on 16 vCPUs (Intel Xeon).", "r²SCAN single point with electric field gradients (13 atoms, 360 k-points): 39 s on 4 vCPUs (Intel Xeon).", "Together these used 7.1 vCPU-minutes."]}}